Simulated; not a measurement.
{"formula": "BaMg2Ag4", "space_group": "I4/mmm", "property": "relaxed structure and formation energy", "method": {"name": "r²SCAN", "program": "dft", "known_error": "On alloys and other crystals with few anions or none in our tests, it missed measured formation enthalpies by 0.05 eV per atom and volumes by 1.5% on average. Its competing phases and elements may have used any of our builds. Put on one zero, their energies agreed within 0.13 meV per atom in nine of ten, but about one magnetic run in fifty ended in another state."}, "notes": ["A learned potential took the relaxation's first steps, and DFT finished it. No distortion of lower symmetry was looked for, except any that an order of spins or orbitals brings, so the crystal may be unstable against one.", "The hull is built from a list of measured and predicted phases of these elements, in the same method. Most of those were relaxed by a learned potential and then loosely by DFT, which in a few left the potential's cell as it was.", "In our tests the cohesive energies of 22 transition metals missed by 0.4 eV per atom on average, and a compound carries its elements' errors in proportion.", "The states at the Fermi level are averaged over about 0.1 eV.", "The formation energy is relative to bcc Ba, hcp Mg and fcc Ag.", "Our list of phases has no other structure of this formula, so none was compared."], "structure": {"cell": {"a": 7.353, "c": 5.805}, "sites": [["Ba", "2a", 0, 0, 0], ["Mg", "4d", 0, 0.5, 0.25], ["Ag", "8h", 0.3089, 0.3089, 0]], "relaxed_in": "r²SCAN", "before_relaxation": {"source": "a calculated one from the Alexandria database", "space_group": "I4/mmm", "cell": {"a": 7.417, "c": 5.859}, "sites": [["Ba", "2a", 0, 0, 0], ["Mg", "4d", 0, 0.5, 0.25], ["Ag", "8h", 0.3081, 0.3081, 0]]}}, "values": {"formation_energy_eV_per_atom": -0.207, "energy_above_hull_meV_per_atom": 38, "cohesive_energy_eV_per_atom": 2.63, "band_gap_eV": 0.0, "states_at_fermi_level_per_eV_per_atom": 0.32, "unenhanced_sommerfeld_coefficient_mJ_per_K2_per_mol_of_atoms": 0.74, "density_g_per_cm3": 6.53, "volume_Å3_per_atom": 22.42, "magnetic_order": "none", "dimensions_of_bonding": 3, "is_polar": false, "nearest_neighbours_Å": {"Ag–Ag": 2.81, "Mg–Mg": 2.9, "Ba–Ag": 3.21}, "neighbours": {"Ba": "12 Ag (4 at 3.21 and 8 at 3.52 Å)", "Mg": "2 Mg at 2.90 Å and 8 Ag at 3.04 Å", "Ag": "4 Ag (2 at 2.81 and 2 at 3.15 Å), 4 Mg at 3.04 Å and 3 Ba (1 at 3.21 and 2 at 3.52 Å)"}, "shortest_distances_of_other_pairs_Å": {"Ba–Mg": 3.95}, "lowest_mixture_of_other_formulas": [{"formula": "MgAg", "space_group": "Pm-3m", "share_of_atoms": 0.571, "formation_energy_eV_per_atom": -0.211, "structure_is_from": "the Materials Project"}, {"formula": "BaAg2", "space_group": "P6/mmm", "share_of_atoms": 0.429, "formation_energy_eV_per_atom": -0.291, "structure_is_from": "the Materials Project"}], "energy_above_that_mixture_meV_per_atom": 38}, "notes_on_the_results": {"notes": ["The BaAg₂ in the mixture lies 7 meV per atom below a measured form, which is in space group Imma (COD 2009180).", "The relaxed crystal is itself among the listed phases, one from Alexandria.", "No lower state came from starting with parallel spins."]}, "run_times": {"relaxation_and_ground_state": ["The learned potential PET-MAD, first guess at the structure, which DFT may not use (7 atoms): 9 s on 4 vCPUs (AMD EPYC).", "r²SCAN single point, 5 runs (7 atoms): from 6 s (192 k-points, light settings) to 26 s (192 k-points, spin-polarised, light settings) on 4 vCPUs, summing to 55 s.", "r²SCAN relaxation (7 atoms, 256 k-points, 4 steps): 10 s on 4 vCPUs (AMD EPYC 9R45).", "r²SCAN single point with band energies (7 atoms, 7×7×7 k-mesh, bands at 149 k-points): 45 s on 4 vCPUs (Intel Xeon Platinum 8259CL).", "Together these used 7.9 vCPU-minutes."]}}